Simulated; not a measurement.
{"material": "amorphous Si₅₁B₂₇Na₂₂ oxide", "nominal_atomic_percent": {"B": 10.65, "Na": 8.68, "O": 60.55, "Si": 20.12}, "how_its_cells_were_made": "The learned potential PET-MAD-S 1.6 cooled 6 melts of about 100 atoms (starting temperature 3900 to 4500 K) at 110 to 120 K/ps, with its pressure corrected to DFT's, to 45% of their starting temperature, and then to 300 K in a few ps. VASP, in r²SCAN+rVV10 without spin, then relaxed each glass's atoms and volume at 0 K. Springs kept the hot anions from pairing. So fast a quench leaves more disorder than a real glass has, and the composition may really crystallise or unmix.", "caution": "Some of these results are doubtful; see the notes after them.", "cell": "Number 5 of 6. One cell's values scatter about the glass's.", "atoms_in_the_cell": {"B": 10, "Na": 8, "O": 59, "Si": 20}, "structure": {"method": "A learned potential's quench, last relaxed in r²SCAN+rVV10 by our DFT code.", "cubic_cell_side_angstrom": 10.989, "positions_angstrom": {"B": [[3.2, 3.1, 10.3], [7.44, 3.35, 3.97], [7.67, 2.8, 1.55], [3.3, 8.0, 9.11], [10.2, 8.86, 8.29], [0.92, 5.33, 5.73], [8.24, 8.63, 6.81], [7.59, 1.35, 7.44], [2.53, 0.81, 1.29], [2.25, 5.67, 2.54]], "Na": [[5.18, 2.05, 5.91], [6.83, 5.6, 5.67], [4.39, 3.25, 2.65], [7.36, 6.99, 8.73], [4.98, 7.94, 6.73], [2.02, 5.65, 10.85], [0.98, 3.14, 1.85], [4.16, 4.65, 7.58]], "O": [[6.35, 0.85, 10.21], [8.87, 9.58, 5.98], [1.17, 9.18, 6.05], [0.17, 0.03, 4.21], [7.02, 2.57, 7.51], [10.71, 2.78, 3.94], [4.18, 8.18, 4.49], [1.96, 2.44, 10.54], [5.19, 6.22, 3.07], [4.32, 9.48, 0.21], [10.67, 1.44, 9.79], [0.57, 8.5, 3.6], [8.64, 0.97, 8.19], [8.58, 3.01, 0.54], [10.87, 3.91, 10.5], [6.73, 9.18, 10.22], [0.92, 3.17, 8.16], [2.63, 1.61, 2.23], [0.81, 1.71, 6.09], [1.0, 8.86, 0.98], [2.35, 10.82, 0.47], [8.68, 4.04, 9.06], [10.53, 10.11, 8.68], [8.91, 8.47, 8.05], [10.73, 5.27, 5.01], [3.29, 2.46, 6.97], [2.66, 4.6, 1.91], [7.16, 7.94, 6.56], [9.07, 5.62, 0.18], [6.19, 3.26, 4.3], [6.69, 8.42, 2.8], [7.62, 6.08, 2.24], [2.82, 7.99, 7.82], [1.24, 6.45, 1.94], [8.42, 4.1, 4.7], [4.2, 2.28, 10.85], [1.66, 4.22, 5.93], [9.93, 4.88, 2.58], [6.35, 2.56, 1.26], [7.02, 10.64, 1.46], [7.47, 10.67, 4.0], [3.31, 4.26, 9.7], [4.59, 5.93, 5.7], [2.68, 6.11, 3.79], [9.87, 7.48, 1.89], [5.77, 7.19, 0.63], [2.59, 10.22, 4.13], [8.77, 10.79, 10.52], [3.17, 8.63, 2.12], [6.56, 5.16, 7.83], [0.2, 7.93, 8.15], [7.05, 0.49, 6.48], [6.28, 3.48, 9.82], [4.69, 7.83, 9.23], [9.22, 1.17, 5.35], [1.32, 6.52, 6.27], [4.99, 10.35, 3.18], [8.09, 2.81, 2.83], [2.51, 8.14, 10.21]], "Si": [[5.35, 8.42, 10.64], [9.65, 0.34, 9.28], [5.78, 2.28, 10.74], [1.79, 2.83, 6.79], [6.55, 10.02, 2.86], [8.18, 10.91, 5.41], [7.13, 3.88, 8.51], [1.37, 7.91, 7.04], [9.26, 4.12, 10.56], [7.2, 10.62, 10.85], [10.76, 1.44, 4.91], [6.28, 6.99, 2.18], [1.1, 9.72, 4.52], [2.64, 9.16, 0.61], [9.92, 4.22, 4.08], [9.15, 6.05, 1.75], [3.75, 9.34, 3.45], [0.65, 2.72, 9.65], [0.46, 7.87, 2.12], [4.14, 6.51, 4.33]]}}, "density": {"method": "The volume that VASP's r²SCAN+rVV10 gave after the learned potential's quench.", "known_error": "It was 4% from the measured density (root mean square) in 45 oxide glasses and dense films.", "g_per_cm3": 2.25}, "thermal_conductivity": {"method": "Calculated by the harmonic theory of Allen and Feldman, in r²SCAN+rVV10 without spin, by our plane-wave PAW DFT code. That relaxed the cell's atoms again at its volume, to 0.003 eV/Å, and found its force constants by perturbation theory, at 500 eV and Γ. They were interpolated to 4×4×4 wavevectors, with the long-ranged forces of the Born charges. A mode's diffusivity sums its couplings to the others by the heat flux, and we gave that sum's delta function a Gaussian's standard deviation of 1.5 meV, which is four spacings of the lower half of the modes. The modes have Bose–Einstein statistics, and the structure is frozen at every temperature. Anharmonicity, the long free paths of sound waves, any electrons' heat and a film's interfaces are left out.", "known_error": "It usually reads low, and it failed its check on films. For about 55 bulk oxide glasses at room temperature, it gave a median 0.8 of the measured value, and 0.65 to 1.1 for eight in ten. About a quarter of those were measured as diffusivities, which we multiplied by our own heat capacities. For 19 oxide and nitride films the median was 0.8 too, but that range was 0.5 to 1.6, and it predicted the changes between one laboratory's films no better than assuming none. In–Zn and In–Ga–Zn oxides read 0.45 to 0.75, and no oxide of Hf or Zr could be checked. Other temperatures are nearly unchecked, and the cold values can be much lower still, as Si₃N₄'s was at 100 K.", "at_300_k_w_per_m_k": 0.754, "along_x_y_and_z_at_300_k_w_per_m_k": [0.85, 0.648, 0.763], "by_temperature_w_per_m_k": {"100 K": 0.399, "150 K": 0.538, "200 K": 0.634, "250 K": 0.702, "300 K": 0.754, "400 K": 0.824, "500 K": 0.869, "600 K": 0.899}}, "dielectric_response": {"method": "Perturbation theory in r²SCAN+rVV10 by our DFT code, on a shifted 2×2×2 mesh, with the ions' part from the harmonic modes at Γ. One soft mode can dominate that part in a cell.", "known_error": "These weren't themselves checked against measurements. In 356 oxide cells both constants were a median 2% above those of a method in VASP, whose static constant erred by about 25% against measured oxides. That one was 1.6 to 1.8 times too high for five of nine films with much La or Zr, and only 0.4 to 0.6 of the four highest measured constants, those of Nb₂O₅, SrTa₂O₆, LaLuO₃ and a bismuth borate.", "electronic_dielectric_constant": 2.2, "static_dielectric_constant": 4.85, "mean_born_charges_e": {"B": 2.08, "Na": 1.09, "O": -1.58, "Si": 3.19}}, "notes_on_the_results": {"caution": ["In this cell, as last relaxed in r²SCAN+rVV10 by our DFT code, boron has only two neighbours within 2 Å at 1 of 10 sites. The learned potential's fast quench often leaves such atoms, which a real glass needn't have. In r²SCAN+rVV10, cells with them typically have a harmonic mode at 1,800 to 2,100 cm⁻¹, which cells without them lack."]}, "run_times": ["r²SCAN+rVV10 relaxation, perturbation theory with a field and Allen–Feldman sums in our DFT code (97 atoms): 403 s on 16 vCPUs (AMD EPYC)."]}